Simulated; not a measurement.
{"formula": "AgUI6", "space_group": "P-31m", "property": "magnetic ordering temperature, exchange couplings and magnons", "method": {"name": "r²SCAN+rVV10 fit to collinear orders' energies, with a classical Monte Carlo", "program": "The DFT code and UppASD 6.0.2", "known_error": "Our tests had too few crystals with such spins to give its error."}, "notes": ["These values belong to the calculated collinear order, which may well not be the real one, and another order would have others.", "The couplings are from the energies of collinear orders, with the relaxed crystal held. 10 runs were made, in cells of up to 32 atoms. The k-meshes have 16 to 48 points.", "The Curie–Weiss temperature is much rougher than an ordering temperature, and can have the wrong sign where couplings compete.", "With the same couplings, quantum spins S would have mean-field and Curie–Weiss temperatures (S + 1)/S times as large as these classical ones.", "The remaining notes are on the crystal's structure and ground state.", "A partly filled 5f shell has several states in r²SCAN, and a calculation can end in one that is up to 0.1 eV per atom above the lowest, with another gap and another ranking of the magnetic orders.", "The ground state's moments on uranium are the spins alone, without the orbital moments that spin–orbit coupling brings. The real moments on uranium, and their order, may be quite different, or they may vanish.", "r²SCAN puts the filled 5f levels of uranium too high and the empty ones too low, so the real gap may be much wider than r²SCAN's, as it was by 1.5 to 2 eV in our tests of three dioxides.", "r²SCAN+rVV10 can choose the wrong magnetic order, or give one to a crystal that really has none."], "caution": "Some of these results are doubtful; see the notes after them.", "values": {"neel_temperature_K": null}, "structure": {"cell": {"a": 7.268, "c": 6.99}, "sites": [["Ag", "1a", 0, 0, 0], ["U", "1b", 0, 0, 0.5], ["I", "6k", 0.3299, 0, 0.258]], "relaxed_in": "r²SCAN+rVV10", "starting_structure": "a guess, made by putting other elements into another crystal's structure, and relaxing or resizing it with learned potentials"}, "ground_state": {"method": "r²SCAN+rVV10", "program": "dft", "energy_above_hull_meV_per_atom": 0, "magnetic_order": "antiferromagnetic"}, "notes_on_the_results": {"notes": ["The fit is too poor for any of the figures below to be given as a value. Such a misfit comes from couplings of more than two spins, from orbitals that are filled differently in different orders, or from longer couplings than could be fitted.", "They are fitted to E = −Σ J e·e over pairs of unit vectors, so a positive J favours parallel spins. There are 2 couplings, out to 7.3 Å, which take in those of longer bonds. The fit misses the energies by 0.52 meV per spin, where those energies span 3.4 meV per spin. The spins are U 1.0 μB, as their shares of the net moment when all are parallel. Spin–orbit coupling is left out, and the functional describes the f moments of U badly, so what follows may be far from the truth.", "The chief couplings in meV, each with the first atom's number of such neighbours and how their spins lie: U–U −0.61 (2 at 6.99 Å, parallel), −0.56 (6 at 7.27 Å, 67% opposed).", "All of one atom's couplings add up to: U −0.10 meV. In such a sum each counts as positive where it favours this order. In the model, parallel spins lie 2.2 meV per spin above this order, with the structure held.", "Cooled in UppASD, the model ends in a spiral or canted state, 1.5 meV per spin below this order. In that state the U–U pairs at 6.99 Å that are parallel in this order have a mean cosine of −1.00, and the U–U pairs at 7.27 Å that are parallel in this order have a mean cosine of −0.50.", "In a classical Monte Carlo (UppASD) the cooled state orders at 6.5 K, against 11 K in mean field. That state isn't the collinear order that was calculated. The Curie–Weiss temperature is −18 K for these classical spins.", "The remaining notes are on the crystal's structure and ground state.", "The ground state's band edges weren't searched for again with spin–orbit coupling, so its gap with that may be too wide."]}, "run_times": {"this_property": ["r²SCAN+rVV10 single point, 10 runs (spin-polarised): from 12 s (16 atoms, 32 k-points) to 89 s (32 atoms, 16 k-points) on 16 vCPUs (Intel Xeon), summing to 6.1 min.", "UppASD, classical Heisenberg Monte Carlo temperature scan with the model's ground state (2 spins and 8 couplings per cell, supercells of some thousands of spins): 23 s on 16 vCPUs (AMD EPYC).", "Together these used 1.7 vCPU-hours."]}}